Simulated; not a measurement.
{"formula": "C20H28MgNa2O26", "space_group": "C2/m", "property": "band gap", "method": {"name": "HSE06, without phonons or spin–orbit coupling, but for the values that name the coupling", "program": "dft", "known_error": "In our tests on 150 semiconductors to which it gave 1 to 4 eV, HSE06 missed the measured gap by 0.3 eV on average, and was up to about 1 eV too narrow in ionic ones."}, "notes": ["Coordinates of k are in the reciprocal axes of the conventional cell."], "values": {"band_gap_eV": 3.57, "gap_type": "direct", "valence_top_at": "zone-boundary point k = (0, 0, 0.5)", "conduction_bottom_at": "zone-boundary point k = (0, 0, 0.5)", "least_direct_gap_eV": 3.57, "band_gap_with_spin_orbit_eV": 3.57}, "structure": {"cell": {"a": 7.003, "b": 20.217, "c": 10.226, "beta": 101.97}, "sites": [["Na", "4i", 0.3164, 0, 0.3266], ["Mg", "2a", 0, 0, 0], ["H", "4h", 0, 0.1259, 0.5], ["H", "4h", 0, 0.3666, 0.5], ["H", "8j", 0.0838, 0.3726, 0.0631], ["H", "8j", 0.0876, 0.1297, 0.0602], ["H", "8j", 0.1037, 0.039, 0.776], ["H", "8j", 0.1299, 0.4612, 0.9394], ["H", "8j", 0.2245, 0.4617, 0.3993], ["H", "8j", 0.2175, 0.2485, 0.1581], ["C", "4h", 0, 0.1793, 0.5], ["C", "4h", 0, 0.3131, 0.5], ["C", "8j", 0.1009, 0.2112, 0.6141], ["C", "8j", 0.1006, 0.2811, 0.6142], ["C", "8j", 0.2002, 0.1645, 0.7233], ["C", "8j", 0.1987, 0.3287, 0.7217], ["O", "4g", 0, 0.1003, 0], ["O", "4g", 0, 0.4023, 0], ["O", "4i", 0.0382, 0, 0.803], ["O", "4i", 0.2989, 0, 0.0848], ["O", "4i", 0.3278, 0, 0.5625], ["O", "8j", 0.1964, 0.1043, 0.6987], ["O", "8j", 0.1973, 0.3881, 0.6984], ["O", "8j", 0.2158, 0.1942, 0.1618], ["O", "8j", 0.2159, 0.6879, 0.1635]], "relaxed_in": "r²SCAN+rVV10", "starting_structure": "a measured one from the Crystallography Open Database"}, "ground_state": {"method": "r²SCAN+rVV10", "program": "dft", "energy_above_hull_meV_per_atom": 88, "band_gap_eV": 2.87, "magnetic_order": "none"}, "notes_on_the_results": {"notes": ["The valence bands are as high at Γ, to within 0.01 eV.", "Spin–orbit coupling doesn't change the gap in r²SCAN on this structure, and so is taken not to change HSE06's.", "The remaining notes are on the crystal's structure and ground state.", "Its volume ends 6% smaller than in the measured structure from which it began. The calculation leaves out thermal and zero-point expansion."]}, "run_times": {"this_property": ["HSE06 single point with band energies (77 atoms, 20 k-points, bands at 3 k-points): 50 s on 32 vCPUs (AMD EPYC).", "r²SCAN single point, 2 runs (77 atoms): 12 s (16 k-points) and 20 s (60 k-points) on 16 vCPUs (AMD EPYC).", "r²SCAN single point with band energies, 2 runs (77 atoms, 16 k-points): 18 s (bands at 21 k-points) and 37 s (bands at 63 k-points) on 16 vCPUs (AMD EPYC).", "r²SCAN+SOC single point with band energies (77 atoms, 16 k-points, with a search for the band edges over many further k-points): 45 s on 16 vCPUs (AMD EPYC).", "Together these used 62 vCPU-minutes.", "Of these, the runs added for a study of the band edges with spin–orbit coupling (methods run: r²SCAN, r²SCAN+SOC) used 35 vCPU-minutes.", "A calculation may also rest on runs that weren't added for it."]}}